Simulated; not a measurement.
{"formula": "La4Zn2N", "space_group": "C2/m", "property": "orbital make-up of the electronic states", "method": {"name": "r²SCAN, with Löwdin's projections of the states", "program": "our DFT code", "known_error": "In our tests on 61 crystals, our DFT code and VASP agreed within 0.05 eV on a centre and 1 point on a share nine times in ten, but another choice of orbitals often changes a share by 10 to 60% of itself, and typically moves a centre by 0.1 eV, or by 0.3 for an early metal's d and 0.7 for a metal's p."}, "notes": ["Our DFT code projects the states on free atoms' orbitals, made orthogonal by Löwdin's method, and our own script averages over energy, so counts and shares are approximate.", "A shell's centre is the mean energy of the middle 80% of its filled states, over all its element's atoms, and its marks are the means around their 10% and 90% points. Its count includes its share of the bonds, so a formally empty shell has one too.", "What a shell has below the lowest energy that is counted, as in the 2s bands of N, O and F, is left out, so its count can be short.", "In our tests against measurement (in arXiv:1505.05245 and arXiv:2007.11150), r²SCAN put the d states of Zn and Cd 1.6 to 3.2 eV too high.", "Energies are from the Fermi level, and states are counted down to −12 eV, or −17 for Zn 3d. A shell may have gaps between its marks, so its centre is a mean and needn't be a level. Weight in a distant band can pull a mark far out, and the centre too.", "Densities of states are of both spins, and are converged to about 5%, except beside narrow peaks and in dips. Those at the Fermi level are averaged over about 0.1 eV, so beside a steep edge they take in its tail.", "The rest of the states lies in shells that aren't named, such as most elements' outer s, or in no orbital, as between the atoms. Most metals' empty p shells aren't projected on, so their neighbours' counts and shares take in part of that weight.", "The d shell of La is wide enough to take in part of the neighbours' states, so its weight in the filled states and at the Fermi level can be too high.", "The f shell of La is empty in the free atom, so its count is mixed in from other states, and its weight in the filled states and at the Fermi level depends much on the projection."], "caution": "The crystal's structure or ground state is in some doubt; see the notes after the results.", "structure": {"cell": {"a": 12.963, "b": 3.877, "c": 8.723, "beta": 123.43}, "sites": [["La", "4i", 0.0809, 0, 0.338], ["La", "4i", 0.349, 0, 0.9352], ["Zn", "4i", 0.3815, 0, 0.3405], ["N", "2a", 0, 0, 0]], "relaxed_in": "r²SCAN", "starting_structure": "a calculated one from the Alexandria database"}, "values": {"filled_shells": {"La 5d": {"electrons_per_atom": 2.2, "centre_eV": -1.4, "lower_mark_eV": -3.9, "upper_mark_eV": -0.2}, "La 4f": {"electrons_per_atom": 0.1, "centre_eV": -1.45, "lower_mark_eV": -3.5, "upper_mark_eV": -0.2}, "Zn 3d": {"electrons_per_atom": 9.9, "centre_eV": -7.14, "lower_mark_eV": -7.3, "upper_mark_eV": -7.0}, "N 2p": {"electrons_per_atom": 3.9, "centre_eV": -3.02, "lower_mark_eV": -3.6, "upper_mark_eV": -2.1}}, "states_at_the_fermi_level_per_eV_per_atom": 0.76, "mean_states_per_eV_per_atom_in_ranges_from_the_fermi_level": {"−1.5 to 0 eV": 0.81, "−0.3 to 0 eV": 0.9, "0 to 0.3 eV": 0.79, "0 to 1.5 eV": 0.93}, "shares_at_the_fermi_level_percent": {"La 5d": 70, "La 4f": 6, "N 2p": 2, "the rest": 21}, "states_at_the_fermi_level_per_eV_per_atom_of_its_element": {"La 5d": 0.93, "La 4f": 0.084, "Zn 3d": 0.01, "N 2p": 0.09}}, "ground_state": {"method": "r²SCAN", "program": "our DFT code", "energy_above_hull_meV_per_atom": 52, "magnetic_order": "none", "kind_of_order_is_decided_in_this_method": false}, "notes_on_the_results": {"notes": ["Within 1.5 eV of the Fermi level the density of states, per eV and atom and averaged over about 0.1 eV, is highest (1.18) at +1.05 eV. Within 1.5 eV of the Fermi level it is lowest (0.26) at the lower end of that range.", "The remaining notes are on the crystal's structure and ground state.", "The magnetic order is undecided, since the lowest states are too close to rank with confidence."]}, "run_times": {"this_property": ["Our DFT code, r²SCAN single point with density of states (7 atoms, 10×10×10 k-mesh, 19×19×19 k-mesh for the density of states): 91 s on 16 vCPUs (AMD EPYC)."]}}